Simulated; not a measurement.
{"material": "TiNi on 4H-SiC(000-1)", "family": "contacts to silicon carbide", "design": {"semiconductor": "4H-SiC", "face": "(000-1)", "contact": "TiNi"}, "name": "TiNi on 4H-SiC(000-1)", "semiconductor": "4H-SiC", "semiconductor_face": "(000-1)", "contact": "TiNi", "contact_structure": "relaxed from COD 9010010", "contact_space_group": "P2_1/m", "spin": "none, so any magnetic order is left out", "terminating_element": null, "segregated_element": null, "method": "Periodic cells of alternating semiconductor and contact, each with two interfaces and its own orientation of the contact, which takes the strain. The learned potential PET-MAD chose each cell's endings and arrangement. Our DFT code then relaxed all but the semiconductor's middle in r²SCAN (PAW, 480 eV). A barrier joins r²SCAN's Fermi level to the bulk's HSE06 band edges through the electrostatic potential in that middle, with spin–orbit coupling in the valence edge. It is the named face's, and the interface energy is the mean of that face's and the opposite one's. The interface energy is against the bulk semiconductor and the strained contact, whose strain energy is the learned potential's, at the chemical potentials given, which are in the middle of any range that is left free, and against the pure element for any added atoms. That with no reservoir has each cell at the potentials that favour it least, of those that the two crystals allow. A relaxation has settled once its forces are under 0.12 eV/Å and the next step promises under 0.03 eV, or once they are under 0.35 eV/Å and two steps have gained under 0.03 eV.", "check_against_measurements": {"summary": "This method failed its comparison with measurements on such contacts. Against 8 published barriers of cleanly laid or reacted contacts on bare 6H-SiC, it was 0.39 eV off (root mean square), and 0.18 eV too high on average. Seven more, on oxygen-covered 3C-SiC, were 0.71 eV too low. Over all 15, the difference between two contacts was 0.51 eV off, which is worse than the 0.41 eV of predicting none, and had the right sign in only 12 of 23 pairs that differ by 0.2 eV or more. Most compounds, and interface energies, are unchecked. The calculated gaps are 0.11 to 0.14 eV under the measured ones in Hara's thesis (Kyoto University). So these values are this method's, and aren't known to be a real contact's.", "properties": {}}, "notes": ["on this polar face the barrier is rough, as the potential's slope in the semiconductor's middle is followed in a straight line to the face", "every interface is clean and at 0 K; the search lets the outer 3 to 4 Å of each crystal mix, which for a reactive metal can take up most or all of the contact, as that may be only 11 Å thick", "the search is short and can miss the lowest arrangement, and the barriers have no image lowering or band bending", "the k-mesh is shifted to leave out the zone's centre, so states at a band's very edge aren't sampled; a negative barrier means that the Fermi level lies in the band, and its size is rough", "VASP supplied the band edges' small steps from the k-mesh to the true extrema, and the spin–orbit shift", "the search could add or remove outer atoms, so the element that meets the contact needn't be the one that usually ends this face"], "caution": "Some of these results are doubtful; see the notes after them.", "electron_barrier_eV": 0.99, "hole_barrier_eV": 2.15, "hse06_band_gap_eV": 3.14, "interface_energy_J_per_m2": 1.01, "interface_energy_with_no_reservoir_J_per_m2": 1.39, "values_are": "means over the cells", "cells_without_a_result": 0, "barrier_standard_error_eV": 0.18, "barrier_standard_error_is": "from these cells' scatter", "chemical_potentials_against_the_elements_eV": {"Si": -0.36, "C": -0.36, "Ti": -0.41, "Ni": -0.41}, "cells": [{"contact_face": "(10-1)", "contact_strains_percent": [0.5, -5.9], "area_angstrom2": 73.7, "formula": "C77Ni32Si72Ti42", "electron_barrier_eV": 0.73, "hole_barrier_eV": 2.41, "interface_energy_J_per_m2": 0.77, "rough_electron_barrier_at_the_opposite_face_eV": 1.1, "k_mesh": [4, 4, 1], "largest_force_eV_per_angstrom": 0.115, "relaxation_settled": true, "thickest_mixed_layer_angstrom": 1.5, "contact_atoms": 74, "contact_atoms_over_3.6_angstrom_from_the_semiconductors": 37, "structure_from_the_learned_potential": {"lattice_angstrom": [[9.227, 0.0, 0.0], [4.614, 7.991, 0.0], [-0.369, 0.958, 34.168]], "species": ["Ti", "Ti", "Ti", "Ti", "Ni", "Ni", "Ni", "Ni", "Ni", "Ni", "Ni", "Ni", "C", "C", "Ti", "Ti", "Ti", "Ti", "C", "Ti", "Ti", "Ti", "C", "Ti", "Ti", "C", "Si", "Si", "Si", "Si", "Si", "Si", "Si", "Si", "Si", "C", "C", "C", "C", "C", "C", "C", "C", "C", "Si", "Si", "Si", "Si", "Si", "Si", "Si", "Si", "Si", "C", "C", "C", "C", "C", "C", "C", "C", "C", "Si", "Si", "Si", "Si", "Si", "Si", "Si", "Si", "Si", "C", "C", "C", "C", "C", "C", "C", "C", "C", "Si", "Si", "Si", "Si", "Si", "Si", "Si", "Si", "Si", "C", "C", "C", "C", "C", "C", "C", "C", "C", "Si", "Si", "Si", "Si", "Si", "Si", "Si", "Si", "Si", "C", "C", "C", "C", "C", "C", "C", "C", "C", "Si", "Si", "Si", "Si", "Si", "Si", "Si", "Si", "Si", "C", "C", "C", "C", "C", "C", "C", "C", "C", "Si", "Si", "Si", "Si", "Si", "Si", "Si", "Si", "Si", "C", "C", "C", "C", "C", "C", "C", "C", "C", "Si", "Si", "Si", "Si", "Si", "Si", "Si", "Si", "Si", "C", "C", "C", "C", "C", "C", "C", "C", "C", "Ti", "Ti", "Ti", "Ti", "Ti", "Ti", "Ti", "Ti", "Ti", "Ni", "Ni", "Ni", "Ni", "Ni", "Ni", "Ni", "Ni", "Ti", "Ti", "Ti", "Ti", "Ti", "Ti", "Ti", "Ti", "Ni", "Ni", "Ni", "Ni", "Ni", "Ni", "Ni", "Ni", "Ti", "Ti", "Ti", "Ti", "Ti", "Ti", "Ti", "Ti", "Ni", "Ni", "Ni", "Ni", "Ni", "Ni", "Ni", "Ni", "Ti", "Ti", "Ti", "Ti"], "cartesian_positions_angstrom": [[10.269, 2.518, -13.279], [5.934, 6.223, -13.195], [5.644, 1.97, -13.068], [10.765, 5.736, -12.819], [3.254, 1.735, -12.588], [7.739, 2.199, -12.074], [1.458, 0.313, -11.866], [7.862, 5.995, -11.68], [4.081, 6.46, -11.787], [6.006, 4.102, -11.854], [11.06, 7.995, -11.791], [9.306, 3.891, -11.614], [4.455, 2.663, -11.249], [11.985, 5.206, -11.093], [2.259, 3.011, -10.515], [3.833, 0.384, -10.52], [10.034, 5.694, -10.182], [4.4, 4.455, -9.867], [1.845, 0.962, -9.876], [9.042, 1.592, -10.109], [6.045, 1.863, -9.949], [6.005, 6.872, -9.919], [8.033, 6.35, -9.731], [7.556, 4.262, -9.828], [12.215, 7.09, -9.739], [9.567, 3.628, -9.701], [1.62, 0.914, -7.957], [4.597, 0.87, -7.928], [7.79, 6.248, -7.874], [3.024, 3.528, -7.882], [7.688, 0.94, -7.889], [6.101, 3.553, -7.868], [9.323, 3.572, -7.857], [4.599, 6.21, -7.85], [10.762, 6.221, -7.776], [6.185, 7.107, -7.342], [7.706, 4.436, -7.327], [9.273, 1.779, -7.318], [6.134, 1.783, -7.276], [12.313, 7.146, -7.261], [4.579, 4.438, -7.261], [3.091, 1.772, -7.215], [9.247, 7.133, -7.162], [10.786, 4.452, -7.148], [6.14, 1.778, -5.367], [7.688, 4.435, -5.382], [9.23, 7.116, -5.309], [9.238, 1.772, -5.378], [10.771, 4.442, -5.301], [12.303, 7.117, -5.356], [3.077, 1.774, -5.34], [4.598, 4.437, -5.356], [6.157, 7.105, -5.39], [7.69, 0.9, -4.746], [9.218, 3.546, -4.733], [10.774, 6.226, -4.703], [1.535, 0.879, -4.737], [3.079, 3.548, -4.705], [4.617, 6.22, -4.75], [4.616, 0.898, -4.707], [6.149, 3.556, -4.749], [7.682, 6.209, -4.739], [7.69, 0.888, -2.832], [9.227, 3.552, -2.832], [10.765, 6.215, -2.832], [1.538, 0.888, -2.832], [3.076, 3.552, -2.832], [4.614, 6.215, -2.832], [4.614, 0.888, -2.832], [6.152, 3.552, -2.832], [7.69, 6.215, -2.832], [0.0, 0.0, -2.209], [1.538, 2.664, -2.209], [3.076, 5.327, -2.209], [3.076, 0.0, -2.209], [4.614, 2.664, -2.209], [6.152, 5.327, -2.209], [6.152, 0.0, -2.209], [7.69, 2.664, -2.209], [9.227, 5.327, -2.209], [0.0, 0.0, -0.315], [1.538, 2.664, -0.315], [3.076, 5.327, -0.315], [3.076, 0.0, -0.315], [4.614, 2.664, -0.315], [6.152, 5.327, -0.315], [6.152, 0.0, -0.315], [7.69, 2.664, -0.315], [9.227, 5.327, -0.315], [7.69, 0.888, 0.315], [9.227, 3.552, 0.315], [10.765, 6.215, 0.315], [1.538, 0.888, 0.315], [3.076, 3.552, 0.315], [4.614, 6.215, 0.315], [4.614, 0.888, 0.315], [6.152, 3.552, 0.315], [7.69, 6.215, 0.315], [7.69, 0.888, 2.203], [9.227, 3.552, 2.203], [10.765, 6.215, 2.203], [1.538, 0.888, 2.203], [3.076, 3.552, 2.203], [4.614, 6.215, 2.203], [4.614, 0.888, 2.203], [6.152, 3.552, 2.203], [7.69, 6.215, 2.203], [6.152, 1.776, 2.826], [7.69, 4.44, 2.826], [9.227, 7.103, 2.826], [9.227, 1.776, 2.826], [10.765, 4.44, 2.826], [12.303, 7.103, 2.826], [3.076, 1.776, 2.826], [4.614, 4.44, 2.826], [6.152, 7.103, 2.826], [6.152, 1.775, 4.716], [7.688, 4.439, 4.716], [9.227, 7.102, 4.716], [9.227, 1.776, 4.716], [10.765, 4.438, 4.716], [12.303, 7.103, 4.716], [3.076, 1.775, 4.716], [4.614, 4.438, 4.716], [6.152, 7.103, 4.716], [7.69, 0.888, 5.357], [9.226, 3.552, 5.357], [10.765, 6.214, 5.356], [1.538, 0.887, 5.356], [3.075, 3.549, 5.356], [4.614, 6.214, 5.354], [4.614, 0.886, 5.355], [6.152, 3.55, 5.358], [7.689, 6.214, 5.357], [7.688, 6.213, 7.229], [4.614, 6.21, 7.226], [1.536, 0.887, 7.228], [10.765, 6.212, 7.228], [7.689, 0.887, 7.229], [4.615, 0.884, 7.228], [6.151, 3.548, 7.231], [3.073, 3.547, 7.229], [9.224, 3.551, 7.231], [3.076, 5.323, 7.857], [9.227, 5.328, 7.866], [6.153, 5.322, 7.862], [6.155, -0.003, 7.862], [4.612, 2.658, 7.861], [-0.0, -0.004, 7.856], [3.074, -0.002, 7.861], [10.759, 2.663, 7.863], [7.689, 2.661, 7.871], [3.091, 5.324, 9.732], [9.22, 5.342, 9.745], [10.785, 7.971, 9.739], [9.227, 0.008, 9.729], [6.151, 5.308, 9.741], [3.082, 0.002, 9.736], [4.605, 2.65, 9.737], [1.535, 2.658, 9.743], [7.691, 2.676, 9.753], [10.782, 6.217, 10.403], [4.625, 6.201, 10.384], [3.067, 3.535, 10.39], [4.624, 0.866, 10.392], [7.682, 6.219, 10.408], [6.141, 3.549, 10.416], [7.702, 0.881, 10.409], [1.532, 0.895, 10.396], [9.224, 3.575, 10.416], [10.781, 4.518, 11.9], [6.163, 1.74, 11.884], [6.128, 7.149, 11.888], [9.225, 7.139, 12.015], [7.713, 4.522, 12.048], [3.076, 1.672, 12.02], [9.161, 1.866, 11.98], [12.506, 7.059, 12.007], [4.508, 4.27, 12.016], [2.355, 3.131, 13.73], [11.055, 7.232, 13.693], [6.855, 3.131, 13.742], [7.459, 7.171, 13.866], [5.51, 5.386, 13.686], [0.88, 0.923, 13.807], [9.516, 5.326, 13.851], [4.922, 1.144, 13.897], [11.991, 5.247, 14.682], [7.486, 1.109, 14.721], [2.838, 1.24, 15.106], [7.402, 5.1, 15.083], [4.927, 7.081, 15.163], [9.427, 7.145, 15.468], [4.879, 3.306, 15.121], [9.524, 3.178, 15.016], [11.727, 7.177, 16.293], [7.066, 7.165, 16.508], [2.513, 3.238, 16.43], [7.118, 3.093, 16.408], [0.758, 1.21, 16.414], [5.45, 1.212, 16.473], [5.509, 5.158, 16.772], [10.104, 5.128, 16.638], [7.58, 1.099, 17.758], [3.074, 1.19, 17.873], [3.162, 5.267, 17.752], [7.798, 5.056, 17.842], [5.134, 7.438, 18.106], [9.85, 7.184, 18.312], [5.23, 3.016, 18.09], [9.859, 3.011, 18.092], [12.35, 7.002, 19.62], [7.242, 7.101, 19.054], [3.021, 3.28, 19.219], [7.313, 3.104, 19.363], [1.44, 1.337, 19.823], [5.924, 0.948, 19.746], [5.311, 5.132, 19.471], [10.499, 5.156, 19.322], [8.084, 1.235, 20.791], [3.642, 0.498, 20.733], [3.33, 5.075, 21.298], [7.692, 5.263, 20.624]]}, "structure_relaxed_in_r2scan": {"lattice_angstrom": [[9.227, 0.0, 0.0], [4.614, 7.991, 0.0], [-0.282, 1.125, 34.156]], "species": ["Ti", "Ti", "Ti", "Ti", "Ni", "Ni", "Ni", "Ni", "Ni", "Ni", "Ni", "Ni", "C", "C", "Ti", "Ti", "Ti", "Ti", "C", "Ti", "Ti", "Ti", "C", "Ti", "Ti", "C", "Si", "Si", "Si", "Si", "Si", "Si", "Si", "Si", "Si", "C", "C", "C", "C", "C", "C", "C", "C", "C", "Si", "Si", "Si", "Si", "Si", "Si", "Si", "Si", "Si", "C", "C", "C", "C", "C", "C", "C", "C", "C", "Si", "Si", "Si", "Si", "Si", "Si", "Si", "Si", "Si", "C", "C", "C", "C", "C", "C", "C", "C", "C", "Si", "Si", "Si", "Si", "Si", "Si", "Si", "Si", "Si", "C", "C", "C", "C", "C", "C", "C", "C", "C", "Si", "Si", "Si", "Si", "Si", "Si", "Si", "Si", "Si", "C", "C", "C", "C", "C", "C", "C", "C", "C", "Si", "Si", "Si", "Si", "Si", "Si", "Si", "Si", "Si", "C", "C", "C", "C", "C", "C", "C", "C", "C", "Si", "Si", "Si", "Si", "Si", "Si", "Si", "Si", "Si", "C", "C", "C", "C", "C", "C", "C", "C", "C", "Si", "Si", "Si", "Si", "Si", "Si", "Si", "Si", "Si", "C", "C", "C", "C", "C", "C", "C", "C", "C", "Ti", "Ti", "Ti", "Ti", "Ti", "Ti", "Ti", "Ti", "Ti", "Ni", "Ni", "Ni", "Ni", "Ni", "Ni", "Ni", "Ni", "Ti", "Ti", "Ti", "Ti", "Ti", "Ti", "Ti", "Ti", "Ni", "Ni", "Ni", "Ni", "Ni", "Ni", "Ni", "Ni", "Ti", "Ti", "Ti", "Ti", "Ti", "Ti", "Ti", "Ti", "Ni", "Ni", "Ni", "Ni", "Ni", "Ni", "Ni", "Ni", "Ti", "Ti", "Ti", "Ti"], "cartesian_positions_angstrom": [[10.261, 2.487, -13.315], [5.944, 6.153, -13.077], [5.657, 1.827, -13.013], [10.696, 5.556, -12.926], [3.224, 1.722, -12.602], [7.875, 1.876, -12.084], [1.268, 0.43, -11.818], [7.842, 5.933, -11.671], [4.044, 6.473, -11.792], [6.162, 3.888, -11.811], [10.998, 7.846, -11.822], [9.171, 3.782, -11.601], [4.484, 2.651, -11.278], [11.98, 5.19, -11.191], [2.257, 3.074, -10.566], [3.803, 0.433, -10.562], [10.046, 5.73, -10.284], [4.462, 4.465, -9.939], [1.842, 1.031, -9.877], [9.039, 1.685, -9.97], [6.082, 1.824, -9.981], [5.987, 6.926, -9.902], [8.036, 6.415, -9.765], [7.541, 4.342, -9.744], [12.244, 7.146, -9.759], [9.583, 3.72, -9.692], [1.609, 0.924, -7.959], [4.604, 0.862, -7.93], [7.781, 6.267, -7.903], [3.034, 3.535, -7.905], [7.682, 0.941, -7.884], [6.095, 3.546, -7.875], [9.324, 3.589, -7.862], [4.609, 6.208, -7.873], [10.746, 6.208, -7.817], [6.184, 7.118, -7.332], [7.703, 4.448, -7.323], [9.269, 1.792, -7.302], [6.131, 1.781, -7.244], [12.304, 7.132, -7.257], [4.579, 4.439, -7.242], [3.09, 1.775, -7.221], [9.243, 7.122, -7.165], [10.792, 4.45, -7.146], [6.142, 1.777, -5.354], [7.69, 4.443, -5.387], [9.23, 7.114, -5.317], [9.241, 1.778, -5.379], [10.775, 4.443, -5.304], [12.303, 7.114, -5.36], [3.079, 1.776, -5.349], [4.6, 4.439, -5.352], [6.16, 7.11, -5.391], [7.695, 0.898, -4.735], [9.219, 3.55, -4.725], [10.774, 6.226, -4.698], [1.537, 0.884, -4.73], [3.082, 3.548, -4.696], [4.619, 6.223, -4.739], [4.614, 0.897, -4.699], [6.153, 3.558, -4.736], [7.683, 6.212, -4.73], [7.69, 0.888, -2.832], [9.227, 3.552, -2.832], [10.765, 6.215, -2.832], [1.538, 0.888, -2.832], [3.076, 3.552, -2.832], [4.614, 6.215, -2.832], [4.614, 0.888, -2.832], [6.152, 3.552, -2.832], [7.69, 6.215, -2.832], [0.0, 0.0, -2.209], [1.538, 2.664, -2.209], [3.076, 5.327, -2.209], [3.076, 0.0, -2.209], [4.614, 2.664, -2.209], [6.152, 5.327, -2.209], [6.152, 0.0, -2.209], [7.69, 2.664, -2.209], [9.227, 5.327, -2.209], [0.0, 0.0, -0.315], [1.538, 2.664, -0.315], [3.076, 5.327, -0.315], [3.076, 0.0, -0.315], [4.614, 2.664, -0.315], [6.152, 5.327, -0.315], [6.152, 0.0, -0.315], [7.69, 2.664, -0.315], [9.227, 5.327, -0.315], [7.69, 0.888, 0.315], [9.227, 3.552, 0.315], [10.765, 6.215, 0.315], [1.538, 0.888, 0.315], [3.076, 3.552, 0.315], [4.614, 6.215, 0.315], [4.614, 0.888, 0.315], [6.152, 3.552, 0.315], [7.69, 6.215, 0.315], [7.69, 0.888, 2.203], [9.227, 3.552, 2.203], [10.765, 6.215, 2.203], [1.538, 0.888, 2.203], [3.076, 3.552, 2.203], [4.614, 6.215, 2.203], [4.614, 0.888, 2.203], [6.152, 3.552, 2.203], [7.69, 6.215, 2.203], [6.152, 1.776, 2.826], [7.69, 4.44, 2.826], [9.227, 7.103, 2.826], [9.227, 1.776, 2.826], [10.765, 4.44, 2.826], [12.303, 7.103, 2.826], [3.076, 1.776, 2.826], [4.614, 4.44, 2.826], [6.152, 7.103, 2.826], [6.149, 1.767, 4.72], [7.687, 4.431, 4.721], [9.225, 7.094, 4.721], [9.225, 1.768, 4.721], [10.763, 4.431, 4.721], [12.301, 7.094, 4.721], [3.074, 1.766, 4.721], [4.611, 4.43, 4.721], [6.15, 7.095, 4.721], [7.686, 0.879, 5.353], [9.224, 3.542, 5.355], [10.763, 6.205, 5.354], [1.535, 0.879, 5.354], [3.072, 3.54, 5.355], [4.612, 6.204, 5.355], [4.611, 0.877, 5.356], [6.149, 3.541, 5.356], [7.686, 6.205, 5.356], [7.685, 6.196, 7.244], [4.609, 6.194, 7.243], [1.531, 0.873, 7.243], [10.762, 6.196, 7.243], [7.684, 0.872, 7.24], [4.61, 0.867, 7.246], [6.146, 3.534, 7.245], [3.071, 3.533, 7.244], [9.221, 3.538, 7.244], [3.07, 5.305, 7.864], [9.224, 5.311, 7.869], [6.149, 5.308, 7.866], [6.151, -0.02, 7.861], [4.609, 2.642, 7.868], [-0.007, -0.02, 7.855], [3.067, -0.019, 7.863], [10.756, 2.65, 7.866], [7.684, 2.646, 7.868], [3.081, 5.291, 9.758], [9.219, 5.312, 9.764], [10.774, 7.943, 9.749], [9.206, -0.02, 9.739], [6.142, 5.281, 9.759], [3.068, -0.026, 9.75], [4.6, 2.635, 9.76], [1.52, 2.642, 9.757], [7.684, 2.652, 9.761], [10.773, 6.186, 10.406], [4.614, 6.178, 10.381], [3.062, 3.514, 10.393], [4.618, 0.842, 10.38], [7.677, 6.185, 10.405], [6.144, 3.526, 10.411], [7.683, 0.858, 10.397], [1.512, 0.869, 10.371], [9.206, 3.55, 10.412], [10.778, 4.414, 11.9], [6.138, 1.712, 11.848], [6.113, 7.137, 11.83], [9.172, 7.145, 11.928], [7.699, 4.48, 12.012], [3.045, 1.664, 11.885], [9.206, 1.796, 11.901], [12.449, 6.995, 11.962], [4.519, 4.222, 12.029], [2.731, 3.114, 13.766], [11.022, 7.5, 13.603], [6.732, 3.185, 13.743], [7.435, 7.212, 13.845], [5.5, 5.497, 13.641], [0.882, 0.91, 13.784], [9.498, 5.522, 13.754], [4.822, 1.379, 13.836], [11.917, 5.347, 14.533], [7.538, 1.237, 14.715], [2.792, 1.235, 15.112], [7.426, 5.141, 15.017], [4.886, 7.086, 15.233], [9.413, 7.259, 15.421], [4.834, 3.444, 15.248], [9.669, 3.266, 14.776], [11.69, 7.235, 16.181], [7.097, 7.234, 16.52], [2.48, 3.303, 16.372], [7.213, 3.16, 16.452], [0.697, 1.294, 16.349], [5.491, 1.316, 16.408], [5.6, 5.224, 16.809], [10.072, 5.188, 16.5], [7.591, 1.076, 17.697], [3.08, 1.308, 17.866], [3.194, 5.335, 17.624], [7.857, 5.17, 17.797], [5.189, 7.478, 18.159], [9.839, 7.281, 18.254], [5.264, 3.073, 18.113], [9.826, 3.046, 18.028], [12.364, 7.018, 19.522], [7.299, 7.189, 19.063], [3.012, 3.361, 19.168], [7.359, 3.167, 19.268], [1.47, 1.41, 19.802], [5.962, 0.963, 19.715], [5.418, 5.236, 19.49], [10.5, 5.223, 19.186], [8.213, 1.257, 20.574], [3.686, 0.601, 20.747], [3.475, 5.196, 21.265], [7.718, 5.308, 20.607]]}}, {"contact_face": "(010)", "contact_strains_percent": [0.5, -4.2], "area_angstrom2": 65.5, "formula": "C59Ni40Si64Ti40", "electron_barrier_eV": 1.31, "hole_barrier_eV": 1.83, "interface_energy_J_per_m2": 1.3, "rough_electron_barrier_at_the_opposite_face_eV": 1.16, "k_mesh": [4, 4, 1], "largest_force_eV_per_angstrom": 0.114, "relaxation_settled": true, "thickest_mixed_layer_angstrom": 2.4, "contact_atoms": 80, "contact_atoms_over_3.6_angstrom_from_the_semiconductors": 45, "structure_from_the_learned_potential": {"lattice_angstrom": [[-3.076, 5.327, 0.0], [-7.689, -7.991, 0.0], [-1.858, -5.208, 35.995]], "species": ["Ti", "Ti", "Ni", "Ni", "Ti", "Ni", "C", "Ti", "Ni", "Ti", "Ni", "Ni", "C", "Ni", "Ni", "Ti", "Ti", "Ti", "Ti", "Ni", "C", "Ni", "Si", "Si", "Si", "Si", "Si", "Si", "Si", "Si", "C", "C", "C", "C", "C", "C", "C", "C", "Si", "Si", "Si", "Si", "Si", "Si", "Si", "Si", "C", "C", "C", "C", "C", "C", "C", "C", "Si", "Si", "Si", "Si", "Si", "Si", "Si", "Si", "C", "C", "C", "C", "C", "C", "C", "C", "Si", "Si", "Si", "Si", "Si", "Si", "Si", "Si", "C", "C", "C", "C", "C", "C", "C", "C", "Si", "Si", "Si", "Si", "Si", "Si", "Si", "Si", "C", "C", "C", "C", "C", "C", "C", "C", "Si", "Si", "Si", "Si", "Si", "Si", "Si", "Si", "C", "C", "C", "C", "C", "C", "C", "C", "Si", "Si", "Si", "Si", "Si", "Si", "Si", "Si", "C", "C", "C", "C", "C", "C", "C", "C", "Si", "Si", "Si", "Si", "Si", "Si", "Si", "Ti", "Ni", "Ni", "Ni", "Ni", "Ti", "Ni", "Ti", "Ti", "Ti", "Ti", "Si", "Ni", "Ni", "Ni", "Ni", "Ti", "Ti", "Ti", "Ni", "Ti", "Ti", "Ni", "Ni", "Ni", "Ni", "Ni", "Ti", "Ti", "Ti", "Ti", "Ti", "Ti", "Ti", "Ti", "Ti", "Ti", "Ni", "Ni", "Ni", "Ni", "Ni", "Ni", "Ni", "Ni", "Ni", "Ni", "Ti", "Ti", "Ti", "Ti", "Ti", "Ti", "Ti", "Ti", "Ti", "Ti", "Ni", "Ni", "Ni", "Ni", "Ni"], "cartesian_positions_angstrom": [[-3.977, -2.132, -11.927], [-4.366, 2.43, -12.198], [-2.202, -0.494, -12.26], [-4.868, 0.057, -12.115], [-6.528, -6.587, -11.881], [-2.662, 4.268, -11.969], [-6.252, 1.332, -11.951], [-6.824, -1.575, -11.928], [-7.597, -4.228, -11.837], [-1.599, 1.825, -11.797], [-5.0, -4.61, -11.837], [-3.576, 0.338, -10.134], [-3.378, -1.692, -9.829], [-3.03, 2.666, -10.019], [-5.372, -1.274, -9.954], [-6.134, 1.492, -9.904], [-9.03, -3.508, -9.88], [-6.147, -3.695, -9.854], [-1.357, -0.755, -9.98], [-7.439, -6.124, -9.743], [-1.705, 1.246, -9.72], [-7.892, -0.925, -9.694], [-3.144, -1.771, -7.922], [-4.503, 0.832, -7.932], [-9.254, -1.716, -7.893], [-6.172, -1.735, -7.886], [-4.604, -4.492, -7.874], [-3.083, 3.52, -7.879], [-1.578, 0.986, -7.851], [-7.679, -4.452, -7.855], [-6.107, 1.753, -7.348], [-1.567, -0.857, -7.355], [-9.234, -3.524, -7.301], [-6.136, -3.542, -7.288], [-4.622, -0.904, -7.194], [-7.705, -0.901, -7.204], [-7.711, -6.204, -7.203], [-3.088, 1.79, -7.157], [-7.693, -6.212, -5.323], [-6.146, -3.547, -5.365], [-4.613, -0.892, -5.329], [-9.229, -3.54, -5.368], [-7.692, -0.89, -5.328], [-6.135, 1.764, -5.394], [-1.543, -0.879, -5.39], [-3.085, 1.779, -5.309], [-9.231, -1.775, -4.721], [-4.607, -4.433, -4.744], [-3.063, -1.786, -4.75], [-7.69, -4.43, -4.737], [-6.154, -1.782, -4.72], [-4.62, 0.884, -4.713], [-3.079, 3.569, -4.738], [-1.54, 0.884, -4.721], [-9.227, -1.776, -2.832], [-4.614, -4.44, -2.832], [-3.076, -1.776, -2.832], [-7.69, -4.44, -2.832], [-6.152, -1.776, -2.832], [-4.614, 0.888, -2.832], [-3.076, 3.552, -2.832], [-1.538, 0.888, -2.832], [-7.69, -2.664, -2.209], [-6.152, 0.0, -2.209], [-4.614, 2.664, -2.209], [-6.152, -5.327, -2.209], [-4.614, -2.664, -2.209], [-3.076, 0.0, -2.209], [-1.538, 2.664, -2.209], [0.0, 0.0, -2.209], [-7.69, -2.664, -0.315], [-6.152, 0.0, -0.315], [-4.614, 2.664, -0.315], [-6.152, -5.327, -0.315], [-4.614, -2.664, -0.315], [-3.076, 0.0, -0.315], [-1.538, 2.664, -0.315], [0.0, 0.0, -0.315], [-9.227, -1.776, 0.315], [-4.614, -4.44, 0.315], [-3.076, -1.776, 0.315], [-7.69, -4.44, 0.315], [-6.152, -1.776, 0.315], [-4.614, 0.888, 0.315], [-3.076, 3.552, 0.315], [-1.538, 0.888, 0.315], [-9.227, -1.776, 2.203], [-4.614, -4.44, 2.203], [-3.076, -1.776, 2.203], [-7.69, -4.44, 2.203], [-6.152, -1.776, 2.203], [-4.614, 0.888, 2.203], [-3.076, 3.552, 2.203], [-1.538, 0.888, 2.203], [-7.69, -6.215, 2.826], [-6.152, -3.552, 2.826], [-4.614, -0.888, 2.826], [-9.227, -3.552, 2.826], [-7.69, -0.888, 2.826], [-6.152, 1.776, 2.826], [-1.538, -0.888, 2.826], [-3.076, 1.776, 2.826], [-7.69, -6.213, 4.715], [-6.154, -3.551, 4.731], [-4.613, -0.887, 4.721], [-9.23, -3.552, 4.714], [-7.689, -0.881, 4.714], [-6.147, 1.773, 4.726], [-1.541, -0.897, 4.711], [-3.074, 1.771, 4.717], [-9.226, -1.776, 5.331], [-4.604, -4.437, 5.367], [-3.08, -1.779, 5.362], [-7.702, -4.438, 5.366], [-6.153, -1.763, 5.356], [-4.604, 0.884, 5.379], [-3.081, 3.546, 5.348], [-1.537, 0.873, 5.341], [-1.527, 0.851, 7.212], [-9.215, -1.756, 7.206], [-3.082, 3.542, 7.224], [-6.158, -1.752, 7.238], [-3.092, -1.785, 7.247], [-4.616, -4.434, 7.263], [-4.591, 0.883, 7.276], [-7.696, -4.446, 7.266], [-6.159, -5.327, 7.819], [-10.731, -2.674, 7.825], [-1.574, 2.615, 7.829], [-7.692, -2.645, 7.848], [-4.642, -2.649, 7.864], [-4.627, 2.672, 7.869], [-3.047, -0.029, 7.906], [-6.13, 0.018, 7.932], [-10.519, -2.5, 9.682], [-1.753, 2.355, 9.672], [-4.94, -2.706, 9.738], [-7.615, -2.543, 9.758], [-4.715, 2.72, 9.759], [-5.941, 0.168, 9.845], [-2.884, -0.098, 9.829], [-6.019, -5.305, 9.871], [-8.104, -4.457, 10.995], [-2.881, 3.682, 11.084], [-4.602, -0.988, 11.302], [-7.292, -0.648, 11.549], [-3.492, -3.499, 11.673], [-2.107, -1.325, 11.598], [-0.995, 1.083, 11.703], [-3.803, 1.391, 11.687], [-9.101, -2.463, 11.84], [-6.251, -2.89, 12.018], [-6.527, -5.395, 12.256], [-4.484, -2.423, 13.714], [-5.04, 2.34, 13.71], [-2.295, 1.918, 13.761], [-7.644, -1.806, 13.847], [-5.652, -0.18, 13.715], [-3.347, 4.174, 13.739], [-2.915, -0.515, 13.764], [-7.213, -6.743, 13.943], [-8.193, -4.316, 13.893], [-5.278, -4.791, 14.291], [-1.69, -1.419, 15.806], [-4.332, -0.89, 15.815], [-6.906, -0.402, 15.895], [-7.129, -5.102, 15.91], [-9.782, -4.583, 15.846], [-1.099, 1.012, 15.841], [-3.825, 1.549, 15.806], [-3.423, -3.234, 15.876], [-6.205, -2.675, 15.767], [-9.022, -2.124, 15.97], [-3.262, 4.237, 17.909], [-2.874, -0.561, 17.898], [-5.597, -0.042, 17.936], [-5.386, -4.88, 17.745], [-8.212, -4.289, 17.929], [-7.343, -6.635, 17.896], [-2.327, 1.878, 17.917], [-4.982, 2.405, 17.905], [-4.665, -2.404, 17.879], [-7.362, -1.9, 17.869], [-1.667, -1.397, 19.988], [-4.322, -0.904, 19.94], [-7.188, -0.312, 19.817], [-6.946, -5.124, 19.884], [-9.751, -4.573, 19.971], [-1.061, 1.061, 20.008], [-3.783, 1.567, 19.994], [-3.423, -3.234, 19.904], [-6.194, -2.688, 19.903], [-9.029, -2.114, 19.822], [-3.277, 4.261, 22.064], [-2.894, -0.581, 22.089], [-5.635, -0.086, 21.888], [-5.382, -4.859, 21.794], [-8.199, -4.258, 21.961], [-7.173, -6.66, 21.943], [-2.308, 1.906, 22.062], [-5.02, 2.378, 22.049], [-4.6, -2.462, 21.958], [-7.506, -1.828, 21.777]]}, "structure_relaxed_in_r2scan": {"lattice_angstrom": [[-3.076, 5.327, 0.0], [-7.689, -7.991, 0.0], [-1.866, -5.216, 36.013]], "species": ["Ti", "Ti", "Ni", "Ni", "Ti", "Ni", "C", "Ti", "Ni", "Ti", "Ni", "Ni", "C", "Ni", "Ni", "Ti", "Ti", "Ti", "Ti", "Ni", "C", "Ni", "Si", "Si", "Si", "Si", "Si", "Si", "Si", "Si", "C", "C", "C", "C", "C", "C", "C", "C", "Si", "Si", "Si", "Si", "Si", "Si", "Si", "Si", "C", "C", "C", "C", "C", "C", "C", "C", "Si", "Si", "Si", "Si", "Si", "Si", "Si", "Si", "C", "C", "C", "C", "C", "C", "C", "C", "Si", "Si", "Si", "Si", "Si", "Si", "Si", "Si", "C", "C", "C", "C", "C", "C", "C", "C", "Si", "Si", "Si", "Si", "Si", "Si", "Si", "Si", "C", "C", "C", "C", "C", "C", "C", "C", "Si", "Si", "Si", "Si", "Si", "Si", "Si", "Si", "C", "C", "C", "C", "C", "C", "C", "C", "Si", "Si", "Si", "Si", "Si", "Si", "Si", "Si", "C", "C", "C", "C", "C", "C", "C", "C", "Si", "Si", "Si", "Si", "Si", "Si", "Si", "Ti", "Ni", "Ni", "Ni", "Ni", "Ti", "Ni", "Ti", "Ti", "Ti", "Ti", "Si", "Ni", "Ni", "Ni", "Ni", "Ti", "Ti", "Ti", "Ni", "Ti", "Ti", "Ni", "Ni", "Ni", "Ni", "Ni", "Ti", "Ti", "Ti", "Ti", "Ti", "Ti", "Ti", "Ti", "Ti", "Ti", "Ni", "Ni", "Ni", "Ni", "Ni", "Ni", "Ni", "Ni", "Ni", "Ni", "Ti", "Ti", "Ti", "Ti", "Ti", "Ti", "Ti", "Ti", "Ti", "Ti", "Ni", "Ni", "Ni", "Ni", "Ni"], "cartesian_positions_angstrom": [[-3.897, -2.082, -11.868], [-4.348, 2.416, -12.213], [-2.176, -0.488, -12.312], [-4.888, 0.028, -12.158], [-6.484, -6.498, -12.047], [-2.688, 4.33, -12.02], [-6.23, 1.334, -11.972], [-6.793, -1.667, -12.02], [-7.564, -4.215, -11.889], [-1.574, 1.812, -11.785], [-4.975, -4.559, -11.902], [-3.662, 0.397, -10.086], [-3.442, -1.705, -9.805], [-2.957, 2.769, -10.065], [-5.441, -1.307, -9.976], [-6.145, 1.424, -9.938], [-9.031, -3.458, -9.966], [-6.168, -3.722, -9.868], [-1.449, -0.781, -10.04], [-7.38, -6.269, -9.874], [-1.706, 1.244, -9.742], [-7.933, -0.972, -9.859], [-3.16, -1.776, -7.927], [-4.504, 0.825, -7.933], [-9.244, -1.706, -7.912], [-6.18, -1.722, -7.889], [-4.606, -4.504, -7.868], [-3.098, 3.508, -7.909], [-1.578, 0.981, -7.881], [-7.701, -4.444, -7.881], [-6.115, 1.745, -7.338], [-1.573, -0.866, -7.352], [-9.255, -3.525, -7.307], [-6.146, -3.545, -7.302], [-4.624, -0.903, -7.179], [-7.707, -0.9, -7.169], [-7.714, -6.199, -7.204], [-3.085, 1.783, -7.159], [-7.697, -6.209, -5.332], [-6.149, -3.551, -5.371], [-4.614, -0.894, -5.328], [-9.236, -3.54, -5.378], [-7.696, -0.891, -5.313], [-6.135, 1.762, -5.391], [-1.548, -0.881, -5.395], [-3.083, 1.777, -5.318], [-9.236, -1.776, -4.713], [-4.609, -4.432, -4.732], [-3.066, -1.788, -4.739], [-7.694, -4.427, -4.733], [-6.153, -1.785, -4.712], [-4.619, 0.883, -4.706], [-3.082, 3.567, -4.733], [-1.54, 0.883, -4.715], [-9.227, -1.776, -2.832], [-4.614, -4.44, -2.832], [-3.076, -1.776, -2.832], [-7.69, -4.44, -2.832], [-6.152, -1.776, -2.832], [-4.614, 0.888, -2.832], [-3.076, 3.552, -2.832], [-1.538, 0.888, -2.832], [-7.69, -2.664, -2.209], [-6.152, 0.0, -2.209], [-4.614, 2.664, -2.209], [-6.152, -5.327, -2.209], [-4.614, -2.664, -2.209], [-3.076, 0.0, -2.209], [-1.538, 2.664, -2.209], [0.0, 0.0, -2.209], [-7.69, -2.664, -0.315], [-6.152, 0.0, -0.315], [-4.614, 2.664, -0.315], [-6.152, -5.327, -0.315], [-4.614, -2.664, -0.315], [-3.076, 0.0, -0.315], [-1.538, 2.664, -0.315], [0.0, 0.0, -0.315], [-9.227, -1.776, 0.315], [-4.614, -4.44, 0.315], [-3.076, -1.776, 0.315], [-7.69, -4.44, 0.315], [-6.152, -1.776, 0.315], [-4.614, 0.888, 0.315], [-3.076, 3.552, 0.315], [-1.538, 0.888, 0.315], [-9.227, -1.776, 2.203], [-4.614, -4.44, 2.203], [-3.076, -1.776, 2.203], [-7.69, -4.44, 2.203], [-6.152, -1.776, 2.203], [-4.614, 0.888, 2.203], [-3.076, 3.552, 2.203], [-1.538, 0.888, 2.203], [-7.69, -6.215, 2.826], [-6.152, -3.552, 2.826], [-4.614, -0.888, 2.826], [-9.227, -3.552, 2.826], [-7.69, -0.888, 2.826], [-6.152, 1.776, 2.826], [-1.538, -0.888, 2.826], [-3.076, 1.776, 2.826], [-7.686, -6.213, 4.721], [-6.154, -3.55, 4.735], [-4.612, -0.885, 4.723], [-9.228, -3.552, 4.72], [-7.69, -0.881, 4.717], [-6.147, 1.775, 4.73], [-1.54, -0.895, 4.716], [-3.073, 1.773, 4.721], [-9.221, -1.776, 5.332], [-4.602, -4.434, 5.365], [-3.079, -1.776, 5.358], [-7.699, -4.438, 5.367], [-6.152, -1.761, 5.351], [-4.602, 0.888, 5.375], [-3.08, 3.549, 5.349], [-1.535, 0.877, 5.339], [-1.524, 0.861, 7.216], [-9.207, -1.752, 7.217], [-3.083, 3.546, 7.236], [-6.151, -1.752, 7.237], [-3.089, -1.779, 7.25], [-4.615, -4.428, 7.27], [-4.584, 0.89, 7.277], [-7.691, -4.446, 7.278], [-6.146, -5.327, 7.822], [-10.726, -2.666, 7.822], [-1.575, 2.622, 7.844], [-7.681, -2.642, 7.848], [-4.637, -2.64, 7.866], [-4.628, 2.679, 7.879], [-3.038, -0.024, 7.907], [-6.121, 0.021, 7.92], [-10.551, -2.477, 9.674], [-1.751, 2.366, 9.693], [-4.923, -2.688, 9.746], [-7.578, -2.573, 9.75], [-4.733, 2.737, 9.767], [-5.963, 0.169, 9.824], [-2.863, -0.104, 9.823], [-6.038, -5.275, 9.898], [-8.141, -4.414, 11.011], [-2.91, 3.731, 11.08], [-4.622, -0.95, 11.299], [-7.312, -0.602, 11.575], [-3.483, -3.52, 11.644], [-2.156, -1.329, 11.624], [-0.959, 1.09, 11.677], [-3.731, 1.423, 11.638], [-9.082, -2.402, 11.822], [-6.238, -2.853, 12.041], [-6.554, -5.365, 12.265], [-4.397, -2.407, 13.66], [-4.99, 2.294, 13.715], [-2.302, 1.894, 13.782], [-7.66, -1.776, 13.819], [-5.653, -0.198, 13.704], [-3.342, 4.129, 13.708], [-2.88, -0.457, 13.802], [-7.256, -6.757, 13.919], [-8.204, -4.308, 13.887], [-5.278, -4.763, 14.256], [-1.654, -1.41, 15.81], [-4.347, -0.873, 15.788], [-6.945, -0.391, 15.884], [-7.105, -5.109, 15.882], [-9.755, -4.584, 15.853], [-1.05, 1.019, 15.868], [-3.798, 1.588, 15.823], [-3.424, -3.19, 15.847], [-6.199, -2.639, 15.729], [-9.006, -2.136, 15.918], [-3.252, 4.19, 17.916], [-2.9, -0.596, 17.872], [-5.639, -0.056, 17.935], [-5.38, -4.85, 17.724], [-8.193, -4.333, 17.91], [-7.272, -6.675, 17.871], [-2.325, 1.846, 17.9], [-5.01, 2.383, 17.883], [-4.694, -2.39, 17.845], [-7.404, -1.908, 17.846], [-1.68, -1.392, 19.939], [-4.338, -0.875, 19.907], [-7.199, -0.293, 19.802], [-6.919, -5.13, 19.867], [-9.695, -4.591, 19.93], [-1.014, 1.067, 19.96], [-3.767, 1.605, 19.975], [-3.446, -3.193, 19.869], [-6.202, -2.692, 19.872], [-8.995, -2.123, 19.854], [-3.282, 4.205, 21.968], [-2.937, -0.636, 22.041], [-5.66, -0.065, 21.852], [-5.392, -4.892, 21.803], [-8.186, -4.26, 21.976], [-7.167, -6.695, 21.921], [-2.253, 1.881, 22.006], [-5.08, 2.401, 21.988], [-4.668, -2.455, 21.927], [-7.446, -1.852, 21.752]]}}, {"contact_face": "(010)", "contact_strains_percent": [-3.8, -6.1], "area_angstrom2": 49.2, "formula": "C54Ni26Si56Ti28", "electron_barrier_eV": 1.28, "hole_barrier_eV": 1.86, "interface_energy_J_per_m2": 1.08, "rough_electron_barrier_at_the_opposite_face_eV": 1.24, "k_mesh": [4, 4, 1], "largest_force_eV_per_angstrom": 0.075, "relaxation_settled": true, "thickest_mixed_layer_angstrom": 1.4, "contact_atoms": 54, "contact_atoms_over_3.6_angstrom_from_the_semiconductors": 28, "structure_from_the_learned_potential": {"lattice_angstrom": [[-3.076, 5.327, 0.0], [-6.152, -5.327, 0.0], [1.486, 0.816, 37.527]], "species": ["Ni", "Ni", "Ti", "Ti", "Ti", "Ti", "Ni", "Ni", "Si", "Ni", "Ni", "Ti", "Ti", "Ti", "Ni", "Ti", "Si", "Si", "Si", "Si", "Si", "Si", "C", "C", "C", "C", "C", "C", "Si", "Si", "Si", "Si", "Si", "Si", "C", "C", "C", "C", "C", "C", "Si", "Si", "Si", "Si", "Si", "Si", "C", "C", "C", "C", "C", "C", "Si", "Si", "Si", "Si", "Si", "Si", "C", "C", "C", "C", "C", "C", "Si", "Si", "Si", "Si", "Si", "Si", "C", "C", "C", "C", "C", "C", "Si", "Si", "Si", "Si", "Si", "Si", "C", "C", "C", "C", "C", "C", "Si", "Si", "Si", "Si", "Si", "Si", "C", "C", "C", "C", "C", "C", "Si", "Si", "Si", "Si", "Si", "Si", "C", "C", "C", "C", "C", "C", "Si", "Si", "Si", "Si", "Si", "Si", "C", "C", "C", "C", "C", "C", "Ti", "Ti", "Ti", "Ti", "Ni", "Ni", "Ni", "Si", "Ni", "Ni", "Ti", "Ni", "Ti", "Ti", "Ni", "Ti", "Ni", "Ni", "Ni", "Ni", "Ti", "Ti", "Ti", "Ti", "Ni", "Ni", "Ni", "Ni", "Ti", "Ti", "Ti", "Ti", "Ni", "Ni", "Ni", "Ni", "Ti", "Ti", "Ti", "Ti"], "cartesian_positions_angstrom": [[-2.946, 2.246, -14.847], [-8.072, 0.313, -14.838], [-1.237, -0.849, -14.819], [-6.706, -3.383, -14.771], [-5.88, -0.734, -14.697], [-5.291, 1.829, -14.636], [-3.522, -0.116, -14.601], [-4.376, -2.592, -14.561], [-8.149, -1.54, -13.528], [-0.31, 0.117, -12.72], [-4.105, 2.957, -12.711], [-7.37, 0.931, -12.511], [-2.239, 1.286, -12.505], [-3.249, -1.579, -12.473], [-4.827, 0.517, -12.396], [-6.093, -1.993, -12.196], [-0.058, 0.007, -10.47], [-4.548, 2.654, -10.462], [-6.082, -0.008, -10.382], [-3.149, 0.034, -10.355], [-4.54, -2.714, -10.351], [-1.584, 2.689, -10.332], [-7.676, 0.835, -9.809], [-6.116, -1.807, -9.799], [-3.033, -1.769, -9.811], [-1.579, 0.901, -9.763], [-3.086, 3.597, -9.728], [-4.628, 0.924, -9.681], [-7.684, 0.872, -7.893], [-6.141, -1.785, -7.886], [-3.063, -1.769, -7.888], [-1.555, 0.893, -7.868], [-3.082, 3.566, -7.86], [-4.617, 0.904, -7.828], [-6.148, -3.562, -7.277], [-4.609, -0.891, -7.266], [-7.677, -0.892, -7.261], [-6.167, 1.787, -7.259], [-1.544, -0.879, -7.246], [-3.076, 1.79, -7.234], [-6.15, -3.554, -5.361], [-4.612, -0.891, -5.357], [-7.684, -0.887, -5.356], [-6.158, 1.781, -5.354], [-1.54, -0.884, -5.349], [-3.075, 1.781, -5.345], [-7.69, 0.889, -4.727], [-3.076, -1.774, -4.722], [-6.15, -1.779, -4.729], [-4.617, 0.888, -4.728], [-3.074, 3.557, -4.723], [-1.537, 0.891, -4.723], [-7.69, 0.888, -2.832], [-3.076, -1.776, -2.832], [-6.152, -1.776, -2.832], [-4.614, 0.888, -2.832], [-3.076, 3.552, -2.832], [-1.538, 0.888, -2.832], [-6.152, 0.0, -2.209], [-4.614, 2.664, -2.209], [-4.614, -2.664, -2.209], [-3.076, 0.0, -2.209], [-1.538, 2.664, -2.209], [0.0, 0.0, -2.209], [-6.152, 0.0, -0.315], [-4.614, 2.664, -0.315], [-4.614, -2.664, -0.315], [-3.076, 0.0, -0.315], [-1.538, 2.664, -0.315], [0.0, 0.0, -0.315], [-7.69, 0.888, 0.315], [-3.076, -1.776, 0.315], [-6.152, -1.776, 0.315], [-4.614, 0.888, 0.315], [-3.076, 3.552, 0.315], [-1.538, 0.888, 0.315], [-7.69, 0.888, 2.203], [-3.076, -1.776, 2.203], [-6.152, -1.776, 2.203], [-4.614, 0.888, 2.203], [-3.076, 3.552, 2.203], [-1.538, 0.888, 2.203], [-6.152, -3.552, 2.826], [-4.614, -0.888, 2.826], [-7.69, -0.888, 2.826], [-6.152, 1.776, 2.826], [-1.538, -0.888, 2.826], [-3.076, 1.776, 2.826], [-6.152, -3.554, 4.718], [-4.613, -0.888, 4.719], [-7.692, -0.891, 4.718], [-6.151, 1.773, 4.72], [-1.536, -0.885, 4.718], [-3.077, 1.777, 4.722], [-7.69, 0.883, 5.351], [-3.071, -1.775, 5.35], [-6.153, -1.778, 5.35], [-4.613, 0.887, 5.362], [-3.08, 3.553, 5.361], [-1.54, 0.888, 5.358], [-3.067, -1.78, 7.228], [-6.151, -1.782, 7.229], [-7.692, 0.879, 7.23], [-1.536, 0.888, 7.24], [-4.616, 0.881, 7.245], [-3.083, 3.562, 7.246], [-4.599, -2.664, 7.826], [-1.545, 2.665, 7.86], [-6.151, -0.012, 7.862], [-3.074, -0.009, 7.876], [-6.158, -5.315, 7.881], [-4.615, 2.655, 7.882], [-4.614, -2.718, 9.692], [-1.581, 2.703, 9.739], [-6.201, -0.056, 9.751], [-3.069, 0.023, 9.757], [-4.594, 2.649, 9.776], [-6.137, -5.286, 9.799], [-6.132, -1.84, 10.373], [-7.657, 0.901, 10.378], [-3.105, 3.6, 10.404], [-1.573, 0.92, 10.455], [-4.638, 0.841, 10.442], [-3.059, -1.802, 10.452], [-4.645, -1.071, 11.791], [-5.92, 1.737, 12.082], [-1.71, -0.754, 12.074], [-6.914, -3.189, 12.173], [-3.37, 1.254, 12.143], [-2.582, 3.734, 12.346], [-8.086, 0.891, 12.36], [-6.658, -0.701, 13.259], [-2.881, -1.759, 14.146], [-2.031, 0.696, 14.211], [-3.821, 2.65, 14.26], [-6.558, 1.173, 14.466], [-5.196, -2.558, 14.371], [-4.383, 0.087, 14.327], [-7.619, -2.278, 14.48], [-8.993, -0.028, 14.446], [-2.801, 3.725, 16.481], [-3.495, 1.171, 16.449], [-4.995, -4.066, 16.483], [-4.285, -1.42, 16.448], [-1.928, -0.723, 16.394], [-5.738, 2.017, 16.535], [-1.132, 1.876, 16.557], [-6.612, -0.709, 16.325], [-2.09, 0.7, 18.574], [-2.827, -1.804, 18.577], [-7.433, -1.85, 18.572], [-6.694, 0.771, 18.571], [-9.003, -0.008, 18.567], [-3.634, 2.653, 18.578], [-5.164, -2.6, 18.576], [-4.461, 0.03, 18.569], [-2.794, 3.732, 20.666], [-3.503, 1.166, 20.699], [-5.008, -4.082, 20.653], [-4.288, -1.415, 20.696], [-1.928, -0.726, 20.753], [-5.748, 2.011, 20.622], [-1.145, 1.876, 20.59], [-6.611, -0.711, 20.796]]}, "structure_relaxed_in_r2scan": {"lattice_angstrom": [[-3.076, 5.327, 0.0], [-6.152, -5.327, 0.0], [1.517, 0.823, 37.55]], "species": ["Ni", "Ni", "Ti", "Ti", "Ti", "Ti", "Ni", "Ni", "Si", "Ni", "Ni", "Ti", "Ti", "Ti", "Ni", "Ti", "Si", "Si", "Si", "Si", "Si", "Si", "C", "C", "C", "C", "C", "C", "Si", "Si", "Si", "Si", "Si", "Si", "C", "C", "C", "C", "C", "C", "Si", "Si", "Si", "Si", "Si", "Si", "C", "C", "C", "C", "C", "C", "Si", "Si", "Si", "Si", "Si", "Si", "C", "C", "C", "C", "C", "C", "Si", "Si", "Si", "Si", "Si", "Si", "C", "C", "C", "C", "C", "C", "Si", "Si", "Si", "Si", "Si", "Si", "C", "C", "C", "C", "C", "C", "Si", "Si", "Si", "Si", "Si", "Si", "C", "C", "C", "C", "C", "C", "Si", "Si", "Si", "Si", "Si", "Si", "C", "C", "C", "C", "C", "C", "Si", "Si", "Si", "Si", "Si", "Si", "C", "C", "C", "C", "C", "C", "Ti", "Ti", "Ti", "Ti", "Ni", "Ni", "Ni", "Si", "Ni", "Ni", "Ti", "Ni", "Ti", "Ti", "Ni", "Ti", "Ni", "Ni", "Ni", "Ni", "Ti", "Ti", "Ti", "Ti", "Ni", "Ni", "Ni", "Ni", "Ti", "Ti", "Ti", "Ti", "Ni", "Ni", "Ni", "Ni", "Ti", "Ti", "Ti", "Ti"], "cartesian_positions_angstrom": [[-2.98, 2.298, -14.876], [-8.091, 0.316, -14.824], [-1.282, -0.844, -14.828], [-6.748, -3.405, -14.804], [-5.885, -0.73, -14.689], [-5.333, 1.84, -14.699], [-3.554, -0.086, -14.643], [-4.409, -2.596, -14.577], [-8.184, -1.514, -13.476], [-0.381, 0.144, -12.733], [-4.174, 3.008, -12.748], [-7.411, 0.879, -12.476], [-2.366, 1.311, -12.634], [-3.305, -1.605, -12.489], [-4.85, 0.518, -12.464], [-6.088, -2.052, -12.222], [-0.05, 0.008, -10.476], [-4.552, 2.66, -10.482], [-6.044, 0.0, -10.416], [-3.122, 0.044, -10.372], [-4.538, -2.715, -10.343], [-1.587, 2.659, -10.352], [-7.657, 0.83, -9.811], [-6.119, -1.814, -9.818], [-3.036, -1.767, -9.807], [-1.555, 0.886, -9.72], [-3.076, 3.587, -9.738], [-4.603, 0.929, -9.671], [-7.676, 0.863, -7.9], [-6.141, -1.791, -7.898], [-3.06, -1.773, -7.887], [-1.549, 0.885, -7.853], [-3.077, 3.559, -7.869], [-4.609, 0.903, -7.83], [-6.14, -3.565, -7.269], [-4.61, -0.895, -7.262], [-7.674, -0.9, -7.258], [-6.163, 1.78, -7.25], [-1.54, -0.89, -7.234], [-3.072, 1.787, -7.219], [-6.146, -3.557, -5.362], [-4.612, -0.894, -5.359], [-7.682, -0.892, -5.359], [-6.157, 1.778, -5.354], [-1.539, -0.89, -5.347], [-3.073, 1.78, -5.342], [-7.688, 0.884, -4.723], [-3.076, -1.777, -4.717], [-6.148, -1.781, -4.724], [-4.615, 0.886, -4.724], [-3.072, 3.556, -4.716], [-1.534, 0.888, -4.719], [-7.69, 0.888, -2.832], [-3.076, -1.776, -2.832], [-6.152, -1.776, -2.832], [-4.614, 0.888, -2.832], [-3.076, 3.552, -2.832], [-1.538, 0.888, -2.832], [-6.152, 0.0, -2.209], [-4.614, 2.664, -2.209], [-4.614, -2.664, -2.209], [-3.076, 0.0, -2.209], [-1.538, 2.664, -2.209], [0.0, 0.0, -2.209], [-6.152, 0.0, -0.315], [-4.614, 2.664, -0.315], [-4.614, -2.664, -0.315], [-3.076, 0.0, -0.315], [-1.538, 2.664, -0.315], [0.0, 0.0, -0.315], [-7.69, 0.888, 0.315], [-3.076, -1.776, 0.315], [-6.152, -1.776, 0.315], [-4.614, 0.888, 0.315], [-3.076, 3.552, 0.315], [-1.538, 0.888, 0.315], [-7.69, 0.888, 2.203], [-3.076, -1.776, 2.203], [-6.152, -1.776, 2.203], [-4.614, 0.888, 2.203], [-3.076, 3.552, 2.203], [-1.538, 0.888, 2.203], [-6.152, -3.552, 2.826], [-4.614, -0.888, 2.826], [-7.69, -0.888, 2.826], [-6.152, 1.776, 2.826], [-1.538, -0.888, 2.826], [-3.076, 1.776, 2.826], [-6.145, -3.556, 4.722], [-4.605, -0.891, 4.723], [-7.684, -0.891, 4.72], [-6.142, 1.773, 4.723], [-1.53, -0.888, 4.719], [-3.069, 1.775, 4.725], [-7.678, 0.883, 5.349], [-3.061, -1.776, 5.35], [-6.143, -1.778, 5.349], [-4.603, 0.884, 5.36], [-3.07, 3.553, 5.356], [-1.532, 0.886, 5.355], [-3.051, -1.783, 7.238], [-6.135, -1.782, 7.237], [-7.676, 0.877, 7.238], [-1.521, 0.883, 7.248], [-4.599, 0.881, 7.253], [-3.068, 3.56, 7.25], [-4.582, -2.666, 7.828], [-1.529, 2.662, 7.851], [-6.132, -0.011, 7.867], [-3.058, -0.014, 7.879], [-6.138, -5.316, 7.876], [-4.597, 2.655, 7.881], [-4.606, -2.731, 9.7], [-1.566, 2.683, 9.735], [-6.182, -0.059, 9.767], [-3.062, 0.001, 9.775], [-4.571, 2.646, 9.786], [-6.119, -5.3, 9.809], [-6.123, -1.854, 10.357], [-7.646, 0.891, 10.376], [-3.075, 3.588, 10.394], [-1.553, 0.9, 10.442], [-4.611, 0.843, 10.442], [-3.052, -1.82, 10.452], [-4.678, -1.133, 11.839], [-5.938, 1.715, 12.081], [-1.772, -0.721, 12.127], [-7.006, -3.165, 12.211], [-3.458, 1.252, 12.216], [-2.671, 3.78, 12.384], [-8.102, 0.944, 12.38], [-6.69, -0.687, 13.259], [-2.914, -1.744, 14.155], [-2.07, 0.736, 14.265], [-3.873, 2.683, 14.318], [-6.564, 1.206, 14.467], [-5.26, -2.586, 14.356], [-4.398, 0.084, 14.356], [-7.677, -2.243, 14.513], [-9.03, 0.006, 14.45], [-2.877, 3.758, 16.496], [-3.532, 1.194, 16.466], [-5.043, -4.047, 16.497], [-4.337, -1.424, 16.443], [-2.007, -0.679, 16.433], [-5.783, 2.008, 16.579], [-1.175, 1.938, 16.6], [-6.66, -0.69, 16.309], [-2.121, 0.725, 18.588], [-2.867, -1.812, 18.59], [-7.466, -1.818, 18.579], [-6.723, 0.782, 18.577], [-9.039, 0.011, 18.574], [-3.663, 2.673, 18.593], [-5.19, -2.599, 18.59], [-4.482, 0.027, 18.568], [-2.837, 3.768, 20.679], [-3.54, 1.171, 20.702], [-5.042, -4.073, 20.667], [-4.324, -1.409, 20.724], [-1.983, -0.697, 20.738], [-5.78, 1.999, 20.613], [-1.188, 1.934, 20.577], [-6.629, -0.682, 20.808]]}}, {"contact_face": "(011)", "contact_strains_percent": [-1.6, -6.7], "area_angstrom2": 65.5, "formula": "C73Ni32Si72Ti40", "electron_barrier_eV": 0.64, "hole_barrier_eV": 2.5, "interface_energy_J_per_m2": 0.88, "rough_electron_barrier_at_the_opposite_face_eV": 1.01, "k_mesh": [4, 4, 1], "largest_force_eV_per_angstrom": 0.099, "relaxation_settled": true, "thickest_mixed_layer_angstrom": 1.8, "contact_atoms": 72, "contact_atoms_over_3.6_angstrom_from_the_semiconductors": 44, "structure_from_the_learned_potential": {"lattice_angstrom": [[-3.076, 5.327, 0.0], [-7.689, -7.991, 0.0], [-1.08, 0.745, 37.321]], "species": ["Ti", "Ti", "Ti", "Ti", "Ni", "Ni", "Ni", "Ni", "Ni", "Ni", "Ni", "Ni", "C", "Ti", "Ti", "Ti", "Ti", "Ti", "Ti", "Ti", "Ti", "Si", "Si", "Si", "Si", "Si", "Si", "Si", "Si", "C", "C", "C", "C", "C", "C", "C", "C", "Si", "Si", "Si", "Si", "Si", "Si", "Si", "Si", "C", "C", "C", "C", "C", "C", "C", "C", "Si", "Si", "Si", "Si", "Si", "Si", "Si", "Si", "C", "C", "C", "C", "C", "C", "C", "C", "Si", "Si", "Si", "Si", "Si", "Si", "Si", "Si", "C", "C", "C", "C", "C", "C", "C", "C", "Si", "Si", "Si", "Si", "Si", "Si", "Si", "Si", "C", "C", "C", "C", "C", "C", "C", "C", "Si", "Si", "Si", "Si", "Si", "Si", "Si", "Si", "C", "C", "C", "C", "C", "C", "C", "C", "Si", "Si", "Si", "Si", "Si", "Si", "Si", "Si", "C", "C", "C", "C", "C", "C", "C", "C", "Si", "Si", "Si", "Si", "Si", "Si", "Si", "Si", "C", "C", "C", "C", "C", "C", "C", "C", "Si", "Si", "Si", "Si", "Si", "Si", "Si", "Si", "C", "C", "C", "C", "C", "C", "C", "C", "Ti", "Ti", "Ti", "Ti", "Ti", "Ti", "Ti", "Ti", "Ni", "Ni", "Ni", "Ni", "Ni", "Ni", "Ni", "Ni", "Ti", "Ti", "Ti", "Ti", "Ti", "Ti", "Ti", "Ti", "Ni", "Ni", "Ni", "Ni", "Ni", "Ni", "Ni", "Ni", "Ti", "Ti", "Ti", "Ti", "Ti", "Ti", "Ti", "Ti", "Ni", "Ni", "Ni", "Ni", "Ni", "Ni", "Ni", "Ni", "Ti", "Ti", "Ti", "Ti"], "cartesian_positions_angstrom": [[-4.044, 1.324, -15.79], [-2.069, 3.241, -15.426], [-5.814, -0.829, -15.574], [-7.827, -2.789, -15.27], [-6.097, 1.34, -14.426], [-10.214, -2.709, -14.233], [-7.833, -0.59, -14.322], [-4.384, 3.316, -14.299], [-3.382, -0.364, -14.161], [-4.77, -2.396, -14.081], [-6.409, -4.242, -13.954], [-8.386, -5.808, -13.878], [-2.761, 1.656, -13.923], [-4.525, 0.95, -12.433], [-6.269, -1.734, -12.432], [-9.28, -1.604, -12.372], [-2.938, 3.426, -12.347], [-1.574, 0.708, -12.31], [-4.582, -4.389, -12.304], [-3.026, -1.908, -12.316], [-7.783, -4.319, -12.164], [-6.136, 0.02, -10.396], [-4.586, 2.642, -10.372], [-3.083, -0.024, -10.362], [-10.74, -2.694, -10.378], [-4.637, -2.645, -10.365], [-6.159, -5.293, -10.337], [-7.708, -2.591, -10.343], [-1.535, 2.623, -10.332], [-3.07, -1.799, -9.779], [-4.608, -4.422, -9.773], [-4.604, 0.877, -9.764], [-6.154, -1.742, -9.761], [-1.527, 0.843, -9.768], [-3.063, 3.53, -9.756], [-7.706, -4.403, -9.76], [-9.251, -1.742, -9.75], [-3.07, -1.784, -7.873], [-4.61, -4.432, -7.871], [-4.607, 0.885, -7.866], [-6.152, -1.762, -7.865], [-1.534, 0.875, -7.867], [-3.071, 3.547, -7.862], [-7.697, -4.423, -7.866], [-9.238, -1.761, -7.857], [-4.606, -0.89, -7.262], [-6.147, 1.772, -7.261], [-6.152, -3.543, -7.266], [-3.069, 1.77, -7.261], [-1.535, -0.896, -7.259], [-7.693, -0.879, -7.26], [-7.698, -6.203, -7.26], [-9.233, -3.54, -7.256], [-7.693, -6.21, -5.35], [-6.151, -3.547, -5.353], [-4.611, -0.887, -5.35], [-9.229, -3.546, -5.348], [-7.69, -0.882, -5.35], [-6.15, 1.777, -5.35], [-1.537, -0.889, -5.349], [-3.073, 1.776, -5.351], [-9.229, -1.771, -4.728], [-4.614, -4.436, -4.728], [-3.075, -1.776, -4.727], [-7.69, -4.435, -4.729], [-6.152, -1.772, -4.729], [-4.612, 0.889, -4.729], [-3.075, 3.552, -4.728], [-1.537, 0.887, -4.728], [-9.227, -1.776, -2.832], [-4.614, -4.44, -2.832], [-3.076, -1.776, -2.832], [-7.69, -4.44, -2.832], [-6.152, -1.776, -2.832], [-4.614, 0.888, -2.832], [-3.076, 3.552, -2.832], [-1.538, 0.888, -2.832], [-7.69, -2.664, -2.209], [-6.152, 0.0, -2.209], [-4.614, 2.664, -2.209], [-6.152, -5.327, -2.209], [-4.614, -2.664, -2.209], [-3.076, 0.0, -2.209], [-1.538, 2.664, -2.209], [0.0, 0.0, -2.209], [-7.69, -2.664, -0.315], [-6.152, 0.0, -0.315], [-4.614, 2.664, -0.315], [-6.152, -5.327, -0.315], [-4.614, -2.664, -0.315], [-3.076, 0.0, -0.315], [-1.538, 2.664, -0.315], [0.0, 0.0, -0.315], [-9.227, -1.776, 0.315], [-4.614, -4.44, 0.315], [-3.076, -1.776, 0.315], [-7.69, -4.44, 0.315], [-6.152, -1.776, 0.315], [-4.614, 0.888, 0.315], [-3.076, 3.552, 0.315], [-1.538, 0.888, 0.315], [-9.227, -1.776, 2.203], [-4.614, -4.44, 2.203], [-3.076, -1.776, 2.203], [-7.69, -4.44, 2.203], [-6.152, -1.776, 2.203], [-4.614, 0.888, 2.203], [-3.076, 3.552, 2.203], [-1.538, 0.888, 2.203], [-7.69, -6.215, 2.826], [-6.152, -3.552, 2.826], [-4.614, -0.888, 2.826], [-9.227, -3.552, 2.826], [-7.69, -0.888, 2.826], [-6.152, 1.776, 2.826], [-1.538, -0.888, 2.826], [-3.076, 1.776, 2.826], [-7.689, -6.217, 4.715], [-6.151, -3.55, 4.717], [-4.614, -0.887, 4.717], [-9.227, -3.554, 4.715], [-7.69, -0.886, 4.716], [-6.152, 1.777, 4.717], [-1.538, -0.891, 4.715], [-3.077, 1.772, 4.715], [-9.226, -1.778, 5.353], [-4.613, -4.438, 5.358], [-3.077, -1.776, 5.359], [-7.688, -4.442, 5.355], [-6.152, -1.773, 5.357], [-4.616, 0.887, 5.358], [-3.075, 3.547, 5.354], [-1.538, 0.884, 5.353], [-1.539, 0.88, 7.224], [-6.154, -1.771, 7.23], [-9.226, -1.779, 7.225], [-3.075, 3.543, 7.227], [-4.619, 0.887, 7.232], [-7.684, -4.446, 7.229], [-3.08, -1.775, 7.234], [-4.615, -4.439, 7.233], [-9.222, -5.338, 7.854], [-10.764, -2.674, 7.852], [-4.618, 2.663, 7.864], [-3.08, 0.001, 7.866], [-7.688, -2.668, 7.858], [-6.145, -5.333, 7.86], [-4.622, -2.661, 7.869], [-6.156, 0.004, 7.877], [-9.211, -5.37, 9.728], [-10.75, -2.684, 9.726], [-4.599, 2.655, 9.741], [-7.689, -2.644, 9.731], [-3.096, 0.008, 9.744], [-4.629, -2.636, 9.745], [-6.141, -5.348, 9.742], [-6.157, 0.02, 9.764], [-7.663, -4.46, 10.372], [-3.057, 3.521, 10.387], [-3.088, -1.766, 10.394], [-1.529, 0.855, 10.396], [-9.227, -1.788, 10.4], [-4.618, 0.901, 10.429], [-4.63, -4.414, 10.418], [-6.166, -1.746, 10.422], [-9.114, -3.701, 11.844], [-1.596, -0.902, 11.915], [-6.223, 1.902, 11.959], [-6.195, -3.497, 11.933], [-3.01, 1.769, 12.054], [-4.646, -0.831, 12.054], [-7.696, -6.373, 12.055], [-7.598, -0.735, 12.086], [-2.915, 4.36, 13.565], [-4.49, 2.49, 13.672], [-8.77, -2.05, 13.509], [-5.826, 0.447, 13.809], [-6.758, -5.139, 13.768], [-4.857, -3.365, 13.898], [-3.254, -1.322, 14.026], [-1.577, 0.583, 13.947], [-9.198, -5.185, 14.758], [-7.341, -3.166, 14.921], [-3.561, 0.869, 15.188], [-5.322, -1.32, 15.298], [-7.928, -0.197, 15.179], [-10.114, -1.992, 15.407], [-4.193, 3.948, 15.588], [-6.204, 2.061, 15.726], [-5.438, -3.496, 16.481], [-7.208, -5.222, 16.477], [-1.434, 0.906, 16.605], [-3.165, -1.039, 16.786], [-7.241, -1.833, 17.004], [-9.114, -3.706, 17.018], [-3.278, 2.412, 17.221], [-5.077, 0.472, 17.188], [-7.333, 0.41, 18.144], [-9.317, -1.492, 18.281], [-3.54, 4.645, 18.356], [-5.408, 2.602, 18.572], [-6.947, -3.825, 18.552], [-8.839, -5.691, 18.618], [-3.172, 0.4, 18.791], [-5.06, -1.821, 18.325], [-7.209, -1.628, 19.697], [-9.064, -3.48, 19.86], [-3.219, 2.646, 19.856], [-5.431, 0.272, 19.701], [-5.96, -5.411, 20.307], [-7.873, -7.242, 20.413], [-1.956, -1.019, 20.419], [-4.205, -3.482, 20.133], [-6.212, -3.147, 21.333], [-8.045, -5.138, 21.524], [-2.508, 1.044, 21.788], [-4.218, -1.228, 21.21]]}, "structure_relaxed_in_r2scan": {"lattice_angstrom": [[-3.076, 5.327, 0.0], [-7.689, -7.991, 0.0], [-1.143, 0.76, 37.31]], "species": ["Ti", "Ti", "Ti", "Ti", "Ni", "Ni", "Ni", "Ni", "Ni", "Ni", "Ni", "Ni", "C", "Ti", "Ti", "Ti", "Ti", "Ti", "Ti", "Ti", "Ti", "Si", "Si", "Si", "Si", "Si", "Si", "Si", "Si", "C", "C", "C", "C", "C", "C", "C", "C", "Si", "Si", "Si", "Si", "Si", "Si", "Si", "Si", "C", "C", "C", "C", "C", "C", "C", "C", "Si", "Si", "Si", "Si", "Si", "Si", "Si", "Si", "C", "C", "C", "C", "C", "C", "C", "C", "Si", "Si", "Si", "Si", "Si", "Si", "Si", "Si", "C", "C", "C", "C", "C", "C", "C", "C", "Si", "Si", "Si", "Si", "Si", "Si", "Si", "Si", "C", "C", "C", "C", "C", "C", "C", "C", "Si", "Si", "Si", "Si", "Si", "Si", "Si", "Si", "C", "C", "C", "C", "C", "C", "C", "C", "Si", "Si", "Si", "Si", "Si", "Si", "Si", "Si", "C", "C", "C", "C", "C", "C", "C", "C", "Si", "Si", "Si", "Si", "Si", "Si", "Si", "Si", "C", "C", "C", "C", "C", "C", "C", "C", "Si", "Si", "Si", "Si", "Si", "Si", "Si", "Si", "C", "C", "C", "C", "C", "C", "C", "C", "Ti", "Ti", "Ti", "Ti", "Ti", "Ti", "Ti", "Ti", "Ni", "Ni", "Ni", "Ni", "Ni", "Ni", "Ni", "Ni", "Ti", "Ti", "Ti", "Ti", "Ti", "Ti", "Ti", "Ti", "Ni", "Ni", "Ni", "Ni", "Ni", "Ni", "Ni", "Ni", "Ti", "Ti", "Ti", "Ti", "Ti", "Ti", "Ti", "Ti", "Ni", "Ni", "Ni", "Ni", "Ni", "Ni", "Ni", "Ni", "Ti", "Ti", "Ti", "Ti"], "cartesian_positions_angstrom": [[-4.031, 1.37, -15.819], [-2.045, 3.236, -15.371], [-5.788, -0.83, -15.576], [-7.842, -2.753, -15.185], [-6.067, 1.327, -14.471], [-10.209, -2.704, -14.269], [-7.834, -0.56, -14.383], [-4.434, 3.344, -14.309], [-3.432, -0.359, -14.185], [-4.759, -2.439, -14.114], [-6.438, -4.278, -14.016], [-8.358, -5.841, -13.882], [-2.731, 1.598, -14.001], [-4.553, 0.978, -12.458], [-6.274, -1.746, -12.48], [-9.228, -1.642, -12.406], [-2.982, 3.426, -12.385], [-1.597, 0.706, -12.33], [-4.597, -4.399, -12.318], [-3.031, -1.878, -12.303], [-7.751, -4.318, -12.174], [-6.13, 0.019, -10.419], [-4.587, 2.646, -10.383], [-3.091, -0.017, -10.379], [-10.732, -2.695, -10.409], [-4.648, -2.652, -10.398], [-6.148, -5.305, -10.363], [-7.692, -2.584, -10.36], [-1.543, 2.626, -10.36], [-3.078, -1.795, -9.776], [-4.608, -4.428, -9.764], [-4.606, 0.882, -9.743], [-6.15, -1.74, -9.734], [-1.524, 0.848, -9.766], [-3.063, 3.532, -9.743], [-7.704, -4.407, -9.771], [-9.244, -1.749, -9.738], [-3.076, -1.785, -7.884], [-4.613, -4.435, -7.88], [-4.613, 0.883, -7.864], [-6.153, -1.764, -7.861], [-1.537, 0.873, -7.878], [-3.073, 3.544, -7.864], [-7.698, -4.427, -7.88], [-9.236, -1.765, -7.86], [-4.609, -0.892, -7.246], [-6.152, 1.772, -7.249], [-6.155, -3.548, -7.255], [-3.073, 1.767, -7.249], [-1.539, -0.899, -7.251], [-7.695, -0.881, -7.244], [-7.701, -6.207, -7.253], [-9.234, -3.545, -7.246], [-7.695, -6.213, -5.354], [-6.154, -3.551, -5.356], [-4.612, -0.89, -5.351], [-9.23, -3.55, -5.352], [-7.693, -0.885, -5.35], [-6.153, 1.775, -5.353], [-1.539, -0.892, -5.354], [-3.075, 1.772, -5.353], [-9.23, -1.774, -4.721], [-4.615, -4.437, -4.72], [-3.075, -1.778, -4.719], [-7.691, -4.438, -4.722], [-6.153, -1.775, -4.722], [-4.614, 0.887, -4.721], [-3.076, 3.549, -4.721], [-1.538, 0.885, -4.721], [-9.227, -1.776, -2.832], [-4.614, -4.44, -2.832], [-3.076, -1.776, -2.832], [-7.69, -4.44, -2.832], [-6.152, -1.776, -2.832], [-4.614, 0.888, -2.832], [-3.076, 3.552, -2.832], [-1.538, 0.888, -2.832], [-7.69, -2.664, -2.209], [-6.152, 0.0, -2.209], [-4.614, 2.664, -2.209], [-6.152, -5.327, -2.209], [-4.614, -2.664, -2.209], [-3.076, 0.0, -2.209], [-1.538, 2.664, -2.209], [0.0, 0.0, -2.209], [-7.69, -2.664, -0.315], [-6.152, 0.0, -0.315], [-4.614, 2.664, -0.315], [-6.152, -5.327, -0.315], [-4.614, -2.664, -0.315], [-3.076, 0.0, -0.315], [-1.538, 2.664, -0.315], [0.0, 0.0, -0.315], [-9.227, -1.776, 0.315], [-4.614, -4.44, 0.315], [-3.076, -1.776, 0.315], [-7.69, -4.44, 0.315], [-6.152, -1.776, 0.315], [-4.614, 0.888, 0.315], [-3.076, 3.552, 0.315], [-1.538, 0.888, 0.315], [-9.227, -1.776, 2.203], [-4.614, -4.44, 2.203], [-3.076, -1.776, 2.203], [-7.69, -4.44, 2.203], [-6.152, -1.776, 2.203], [-4.614, 0.888, 2.203], [-3.076, 3.552, 2.203], [-1.538, 0.888, 2.203], [-7.69, -6.215, 2.826], [-6.152, -3.552, 2.826], [-4.614, -0.888, 2.826], [-9.227, -3.552, 2.826], [-7.69, -0.888, 2.826], [-6.152, 1.776, 2.826], [-1.538, -0.888, 2.826], [-3.076, 1.776, 2.826], [-7.689, -6.219, 4.72], [-6.152, -3.553, 4.72], [-4.614, -0.89, 4.719], [-9.227, -3.556, 4.72], [-7.69, -0.889, 4.72], [-6.152, 1.774, 4.72], [-1.538, -0.892, 4.719], [-3.076, 1.772, 4.719], [-9.226, -1.78, 5.355], [-4.612, -4.44, 5.358], [-3.076, -1.778, 5.358], [-7.687, -4.442, 5.357], [-6.151, -1.776, 5.357], [-4.614, 0.885, 5.356], [-3.074, 3.546, 5.356], [-1.537, 0.883, 5.354], [-1.536, 0.878, 7.237], [-6.152, -1.774, 7.242], [-9.223, -1.781, 7.239], [-3.074, 3.54, 7.241], [-4.616, 0.884, 7.242], [-7.682, -4.447, 7.244], [-3.079, -1.778, 7.245], [-4.614, -4.441, 7.245], [-9.22, -5.34, 7.86], [-10.76, -2.673, 7.857], [-4.618, 2.659, 7.864], [-3.077, -0.002, 7.87], [-7.683, -2.668, 7.868], [-6.143, -5.335, 7.865], [-4.62, -2.663, 7.874], [-6.152, 0.0, 7.877], [-9.222, -5.37, 9.746], [-10.756, -2.687, 9.741], [-4.607, 2.648, 9.753], [-7.688, -2.655, 9.756], [-3.097, -0.001, 9.763], [-4.633, -2.646, 9.766], [-6.146, -5.356, 9.757], [-6.154, 0.011, 9.773], [-7.67, -4.467, 10.38], [-3.072, 3.52, 10.375], [-3.09, -1.778, 10.401], [-1.533, 0.85, 10.401], [-9.228, -1.793, 10.402], [-4.618, 0.891, 10.423], [-4.627, -4.426, 10.415], [-6.167, -1.757, 10.441], [-9.149, -3.683, 11.826], [-1.588, -0.903, 11.899], [-6.203, 1.85, 11.917], [-6.206, -3.558, 11.921], [-3.009, 1.774, 12.011], [-4.616, -0.883, 12.02], [-7.742, -6.325, 11.997], [-7.648, -0.759, 12.025], [-2.912, 4.365, 13.561], [-4.538, 2.513, 13.65], [-8.732, -2.081, 13.536], [-5.826, 0.43, 13.824], [-6.739, -5.151, 13.771], [-4.846, -3.314, 13.878], [-3.273, -1.282, 14.031], [-1.54, 0.596, 13.946], [-9.157, -5.172, 14.656], [-7.303, -3.199, 14.928], [-3.548, 0.909, 15.134], [-5.301, -1.276, 15.342], [-7.91, -0.173, 15.146], [-10.098, -1.997, 15.426], [-4.188, 3.94, 15.569], [-6.192, 2.088, 15.744], [-5.415, -3.48, 16.477], [-7.179, -5.219, 16.471], [-1.414, 0.95, 16.583], [-3.118, -0.972, 16.796], [-7.26, -1.848, 16.977], [-9.112, -3.726, 16.981], [-3.25, 2.45, 17.19], [-4.993, 0.573, 17.206], [-7.286, 0.4, 18.061], [-9.299, -1.491, 18.248], [-3.55, 4.66, 18.296], [-5.396, 2.633, 18.586], [-6.916, -3.79, 18.542], [-8.83, -5.646, 18.588], [-3.175, 0.467, 18.844], [-5.049, -1.785, 18.293], [-7.214, -1.608, 19.681], [-9.04, -3.412, 19.862], [-3.156, 2.749, 19.835], [-5.463, 0.268, 19.69], [-6.007, -5.431, 20.269], [-7.906, -7.244, 20.364], [-1.975, -0.972, 20.402], [-4.263, -3.503, 20.086], [-6.259, -3.129, 21.286], [-8.106, -5.159, 21.447], [-2.596, 1.079, 21.781], [-4.262, -1.219, 21.152]]}}], "notes_on_the_results": {"notes": ["in 3 of its 4 cells the two crystals have mixed, so the interface isn't abrupt: the barrier there is that of the mixed layer found, and not of the contact's own crystal and face, and the interface energy includes the heat of that reaction, as far as this thin cell and short search let it go", "the search could add or remove atoms at the chemical potentials given, as if from a reservoir, and the interface energy includes what that gained; had the two crystals been their only source, with pure elements left over, the same cells would give 1.39 J/m², or less if those elements reacted in turn"]}, "run_times": ["structure search with the learned potential PET-MAD, 8 runs (162 to 223 atoms): 805 to 1,418 s each on 16 vCPUs (AMD EPYC).", "r²SCAN relaxation in our DFT code, 4 runs (164 to 223 atoms): 320 to 562 s each on 16 vCPUs (AMD EPYC, Intel Xeon).", "r²SCAN single point in our DFT code (223 atoms): 4,204 s on 16 vCPUs (Intel Xeon).", "r²SCAN single point in our DFT code, 3 runs (164 to 217 atoms): 178 to 331 s each on 16 vCPUs (AMD EPYC, Intel Xeon)."]}